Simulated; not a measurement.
{"material": "amorphous Nb₅₃Ti₄₇ oxide", "nominal_atomic_percent": {"Nb": 16.23, "O": 69.37, "Ti": 14.4}, "how_its_cells_were_made": "The learned potential PET-MAD-S 1.6 cooled 6 melts of about 98 atoms (starting temperature 3100 to 3800 K) at 69 to 84 K/ps, with its pressure corrected to DFT's, to 45% of their starting temperature, and then to 300 K in a few ps. VASP, in r²SCAN+rVV10 without spin, then relaxed each glass's atoms and volume at 0 K. Springs kept the hot anions from pairing. So fast a quench leaves more disorder than a real glass has, and the composition may really crystallise or unmix.", "cell": "Number 3 of 6. One cell's values scatter about the glass's.", "atoms_in_the_cell": {"Nb": 16, "O": 70, "Ti": 15}, "structure": {"method": "A learned potential's quench, last relaxed in r²SCAN+rVV10 by our DFT code.", "cubic_cell_side_angstrom": 10.987, "positions_angstrom": {"Nb": [[5.07, 8.62, 2.35], [0.7, 1.9, 10.23], [1.63, 4.41, 1.15], [5.96, 10.39, 8.23], [9.87, 4.89, 10.32], [7.53, 3.24, 0.68], [1.44, 1.17, 6.01], [6.82, 4.34, 4.42], [9.86, 10.15, 7.19], [7.13, 0.05, 0.56], [0.58, 7.34, 2.18], [4.28, 7.81, 7.6], [8.74, 1.73, 5.24], [9.48, 4.63, 2.69], [2.86, 0.59, 3.1], [7.02, 9.43, 5.4]], "O": [[5.94, 8.52, 6.92], [10.96, 5.72, 1.06], [10.55, 8.87, 2.14], [3.34, 9.7, 3.02], [7.72, 3.43, 2.58], [3.89, 7.42, 3.84], [9.54, 3.57, 0.82], [5.78, 0.06, 6.3], [2.65, 5.55, 10.84], [7.98, 0.02, 4.79], [3.62, 4.75, 4.91], [8.19, 5.53, 1.38], [3.35, 7.33, 9.31], [1.83, 2.01, 4.13], [3.19, 1.44, 6.67], [8.08, 6.77, 8.02], [0.82, 6.47, 8.63], [2.02, 5.91, 2.57], [4.47, 6.67, 1.53], [10.25, 6.68, 6.3], [6.13, 1.84, 1.25], [0.76, 4.09, 10.24], [5.35, 6.02, 8.07], [1.4, 2.49, 0.96], [4.98, 3.07, 7.02], [10.2, 6.4, 3.33], [5.67, 5.13, 3.12], [4.14, 2.81, 10.24], [1.72, 7.98, 0.81], [9.97, 4.79, 8.36], [8.17, 8.05, 4.88], [3.4, 3.99, 1.95], [6.01, 5.16, 5.83], [8.61, 3.39, 6.31], [9.61, 3.05, 3.98], [5.86, 4.27, 0.65], [9.22, 1.17, 7.0], [7.98, 1.64, 10.75], [3.25, 8.63, 6.28], [0.58, 0.09, 7.29], [0.36, 3.88, 2.71], [4.25, 8.93, 0.62], [4.4, 9.46, 8.64], [0.16, 0.2, 10.82], [7.89, 9.99, 7.34], [6.69, 2.43, 4.94], [2.11, 1.61, 9.11], [3.6, 1.23, 1.55], [10.17, 8.78, 8.38], [9.77, 1.2, 2.16], [2.05, 10.57, 4.96], [8.37, 5.28, 4.24], [5.68, 9.27, 4.21], [1.06, 7.94, 4.09], [3.11, 6.26, 7.1], [9.59, 6.66, 10.1], [10.17, 2.32, 9.22], [1.02, 0.27, 2.48], [0.54, 2.79, 6.67], [6.67, 7.66, 2.26], [10.26, 9.35, 5.62], [6.46, 6.79, 10.52], [4.33, 1.27, 4.18], [7.9, 4.39, 9.91], [6.78, 10.15, 9.94], [3.05, 4.07, 8.14], [10.58, 1.04, 4.82], [5.98, 10.26, 1.84], [8.65, 10.19, 1.02], [5.23, 1.04, 8.62]], "Ti": [[2.61, 8.79, 4.57], [3.77, 2.34, 8.49], [2.33, 5.69, 8.9], [0.09, 1.98, 3.23], [3.33, 7.45, 0.18], [5.07, 1.61, 5.75], [4.53, 2.78, 0.96], [9.98, 6.93, 8.19], [3.77, 5.62, 3.3], [9.97, 3.11, 7.52], [9.97, 7.59, 4.88], [6.44, 6.13, 1.25], [10.46, 10.68, 1.46], [6.95, 5.89, 9.03], [4.3, 4.83, 6.65]]}}, "density": {"method": "The volume that VASP's r²SCAN+rVV10 gave after the learned potential's quench.", "known_error": "It was 4% from the measured density (root mean square) in 45 oxide glasses and dense films.", "g_per_cm3": 4.16}, "thermal_conductivity": {"method": "Calculated by the harmonic theory of Allen and Feldman, in r²SCAN+rVV10 without spin, by our plane-wave PAW DFT code. That relaxed the cell's atoms again at its volume, to 0.003 eV/Å, and found its force constants by perturbation theory, at 500 eV and Γ. They were interpolated to 4×4×4 wavevectors, with the long-ranged forces of the Born charges. A mode's diffusivity sums its couplings to the others by the heat flux, and we gave that sum's delta function a Gaussian's standard deviation of 1.2 meV, which is four spacings of the lower half of the modes. The modes have Bose–Einstein statistics, and the structure is frozen at every temperature. Anharmonicity, the long free paths of sound waves, any electrons' heat and a film's interfaces are left out.", "known_error": "It usually reads low, and it failed its check on films. For about 55 bulk oxide glasses at room temperature, it gave a median 0.8 of the measured value, and 0.65 to 1.1 for eight in ten. About a quarter of those were measured as diffusivities, which we multiplied by our own heat capacities. For 19 oxide and nitride films the median was 0.8 too, but that range was 0.5 to 1.6, and it predicted the changes between one laboratory's films no better than assuming none. In–Zn and In–Ga–Zn oxides read 0.45 to 0.75, and no oxide of Hf or Zr could be checked. Other temperatures are nearly unchecked, and the cold values can be much lower still, as Si₃N₄'s was at 100 K.", "at_300_k_w_per_m_k": 0.886, "along_x_y_and_z_at_300_k_w_per_m_k": [0.895, 0.852, 0.91], "by_temperature_w_per_m_k": {"100 K": 0.422, "150 K": 0.597, "200 K": 0.725, "250 K": 0.818, "300 K": 0.886, "400 K": 0.973, "500 K": 1.02, "600 K": 1.05}}, "dielectric_response": {"method": "Perturbation theory in r²SCAN+rVV10 by our DFT code, on a shifted 2×2×2 mesh, with the ions' part from the harmonic modes at Γ. One soft mode can dominate that part in a cell.", "known_error": "These weren't themselves checked against measurements. In 356 oxide cells both constants were a median 2% above those of a method in VASP, whose static constant erred by about 25% against measured oxides. That one was 1.6 to 1.8 times too high for five of nine films with much La or Zr, and only 0.4 to 0.6 of the four highest measured constants, those of Nb₂O₅, SrTa₂O₆, LaLuO₃ and a bismuth borate.", "electronic_dielectric_constant": 4.98, "static_dielectric_constant": 24.4, "mean_born_charges_e": {"Nb": 6.27, "O": -2.58, "Ti": 5.35}}, "run_times": ["r²SCAN+rVV10 relaxation, perturbation theory with a field and Allen–Feldman sums in our DFT code (101 atoms): 580 s on 16 vCPUs (AMD EPYC)."]}